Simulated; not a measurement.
{"formula": "Ca3Al3SbSi2O14", "space_group": "P321", "property": "vacancy", "of": {"defect": "Ca vacancy", "charge": 0}, "method": {"name": "r²SCAN supercell, relaxed in a fixed cell", "program": "dft", "known_error": "In 25 pure metals the vacancy's energy was 0.3 eV from the measured one on average and up to 1.1 eV off, and five vacancies other than O's in compounds with a gap were 0.2 to 1.1 eV too low; no alloy or metallic compound was checked, and of magnetic compounds only two oxides, whose O vacancies were 0.3 and 0.9 eV too high."}, "notes": ["It is in a supercell of 138 atoms that repeats every 12.7 Å.", "In the compound the chemical potential of Ca is at most its element's, and wherever it is lower, the vacancy costs less by as much.", "Only the neutral defect was calculated, though in a crystal with a gap a charged one may cost less.", "The values leave out spin–orbit coupling.", "The remaining notes are on the crystal's structure and ground state.", "The gap in r²SCAN is typically 20 to 30% too narrow, by our tests."], "caution": "Some of these results are doubtful; see the notes after them.", "structure": {"cell": {"a": 8.019, "c": 4.92}, "sites": [["Ca", "3e", 0.4254, 0, 0], ["Al", "3f", 0.7441, 0, 0.5], ["Sb", "1a", 0, 0, 0], ["Si", "2d", "1/3", "2/3", 0.4586], ["O", "2d", "1/3", "2/3", 0.7836], ["O", "6g", 0.0928, 0.227, 0.7608], ["O", "6g", 0.1562, 0.6849, 0.323]], "relaxed_in": "r²SCAN", "starting_structure": "a calculated one from the Materials Cloud three-dimensional crystals database, as copied in the data set Massive Atomic Diversity"}, "values": {"formation_energy_with_its_atom_put_in_its_element_eV": 10.88, "element_as": "fcc Ca (space group Fm-3m)", "change_of_net_moment_muB": 0.0}, "ground_state": {"method": "r²SCAN", "program": "dft", "energy_above_hull_meV_per_atom": 3, "magnetic_order": "none"}, "notes_on_the_results": {"notes": ["With no atom moved, it would take 12.69 eV in a run without spin, and perhaps far less with spin.", "Relaxing moves the nearest atoms: 8 O by between 0.67 Å inwards and 0.40 Å outwards. That counts only the distance from the site, and the whole move is up to 1.80 Å. The distances that shorten by 0.4 Å or more, to under 3.6 Å, are 1 Al–O from 3.34 to 1.76 Å, 1 O–O from 3.05 to 1.48 Å, 1 Al–O from 2.77 to 2.33 Å, 1 O–Si from 3.32 to 2.52 Å, 1 Ca–O from 4.19 to 3.55 Å, 1 O–Si from 4.51 to 2.72 Å and 10 more, which may include new bonds. Further out, 1 Si and 1 O move by 0.8 to 2.1 Å.", "The crystal's gap in r²SCAN is 4.89 eV, and the vacancy leaves no level deep in it, and no free electrons or holes. Its filled levels lie up to about 0.2 eV above the valence band.", "One Ca lies 9.4 Å away, about as far as the supercell reaches, yet its bond to one O, which is 6.6 Å from the defect, goes from 2.85 to 2.70 Å. So the distortion may be that of the defect and its copies together, and a lone one's may differ. A learned potential (PET-OMat) gave DFT its first guess, and found no other low minimum by pushing the atoms around this vacancy. Four further starting structures for DFT had a new bond between two of the vacancy's anions. One of those gave the lowest form. Also relaxed: the same site from a starting structure with bonded anions, 0.21 eV higher (its largest move is O's 2.42 Å, its shortest new contact is O–O at 1.45 Å and its highest filled level lies about 0.4 eV above the valence band); the same site from its first guess, 0.43 eV higher (its largest move is O's 0.37 Å); the same site from a starting structure with bonded anions, 2.00 eV higher (its largest move is O's 1.90 Å and its shortest new contact is O–O at 1.48 Å); the same site from a starting structure with bonded anions, 2.32 eV higher."]}, "run_times": {"this_property": ["The learned potential PET-OMat, relaxations of a supercell with a vacancy (137 atoms, 1 defect position): 3.7 min on 16 vCPUs (AMD EPYC).", "r²SCAN relaxation in a fixed cell, 9 runs (4 k-points): from 49 s (137 atoms, 6 steps) to 3.4 min (137 atoms, spin-polarised, 12 steps) on 16 vCPUs (AMD EPYC), summing to 16 min.", "r²SCAN single point, 20 runs (137 atoms): from 33 s (4 k-points) to 89 s (16 k-points) on 16 vCPUs (AMD EPYC), summing to 19 min.", "r²SCAN single point, 2 runs (23 atoms): 10 s (24 k-points) and 21 s (96 k-points) on 4 vCPUs (AMD EPYC).", "Together these used 10 vCPU-hours.", "Its runs, timed or not, include those on the perfect crystal, but not any shared ones behind its element's energy."]}}